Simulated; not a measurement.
{"formula": "Tm2FeC4", "space_group": "Ibam", "property": "altermagnetism and spin splitting", "method": {"name": "r²SCAN", "program": "our DFT code", "known_error": "Its classing of a given order agreed with a second analysis for all 137 antiferromagnets in our tests, so it is as sure as the calculated order and structure."}, "notes": ["The class leaves out the moments of the 4f electrons that are held in the core, and so holds only while those have no order of their own.", "The remaining notes are on the crystal's structure and ground state.", "Tm is calculated as trivalent, with its 4f electrons held in the core, so their moment and levels are left out. Its PAW file is pslibrary's, regenerated with an added f projector that was set by agreement with VASP."], "caution": "The crystal's structure or ground state is in some doubt; see the notes after the results.", "values": {"is_altermagnet_without_4f_moments": false, "largest_spin_moment_within_a_sphere_without_4f_moments_μB": 0.48}, "structure": {"cell": {"a": 7.413, "b": 9.384, "c": 4.935}, "sites": [["Tm", "8j", 0.1554, 0.3555, 0], ["Fe", "4a", 0, 0, 0.25], ["C", "8j", 0.1601, 0.6298, 0], ["C", "8j", 0.1671, 0.0781, 0]], "relaxed_in": "r²SCAN", "starting_structure": "a calculated one from the Materials Project"}, "ground_state": {"method": "r²SCAN", "program": "our DFT code", "energy_above_hull_meV_per_atom": 0, "magnetic_order_without_4f_moments": "antiferromagnetic"}, "notes_on_the_results": {"notes": ["In the calculated order, spins are parallel out to 4.93 Å, and opposed in half of the Fe–Fe pairs at 5.98 Å and in half at 6.47 Å. The real crystal's pattern can be another.", "It isn't an altermagnet, since a translation takes one spin's atoms to the other's, which makes the two spins' bands the same at every k-point. None of the orders that were searched is one.", "The remaining notes are on the crystal's structure and ground state.", "DFT often gives a metal weak moments, outside its 4f shells, that the real one lacks, so this one's may not be real."]}}